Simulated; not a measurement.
{"formula": "VCr3Mn4", "space_group": "Pmmm", "property": "relaxed structure and formation energy", "method": {"name": "r²SCAN", "program": "dft", "known_error": "On magnetic metals in our tests, it missed measured formation enthalpies by 0.08 eV per atom and volumes by 2% on average. Its competing phases and elements may have used any of our builds. Put on one zero, their energies agreed within 0.13 meV per atom in nine of ten, but about one magnetic run in fifty ended in another state."}, "notes": ["A learned potential took the relaxation's first steps, and DFT finished it. No distortion of lower symmetry was looked for, except any that an order of spins or orbitals brings, so the crystal may be unstable against one.", "The hull is built from a list of measured and predicted phases of these elements, in the same method. Most of those were relaxed by a learned potential and then loosely by DFT, which in a few left the potential's cell as it was.", "In our tests the cohesive energies of 22 transition metals missed by 0.4 eV per atom on average, and a compound carries its elements' errors in proportion.", "The states at the Fermi level are averaged over about 0.1 eV.", "A label such as Cr1 counts that element's sites, in the structure's order.", "The formation energy is relative to bcc V, antiferromagnetic bcc Cr and antiferromagnetic δ-Mn (lower in r²SCAN than its usual form).", "Our list of phases has no other structure of this formula, so none was compared.", "r²SCAN puts the magnetic metals Cr, Fe and Co too low in energy beside many of their compounds, so one that has been made can seem unstable, most of all where that element is among its competing phases. In our tests, the formation energies of CoSb, Co₂P, Zr₂Co, HfCo₂, FeGe, FeSi and Cr₃Si lay about 0.1 to 0.2 eV per atom above measured ones, but those of Pt's alloys with Cr or Fe (CrPt₃, FePt, FePt₃ and Fe₃Pt) lay about as far below.", "r²SCAN can give a metal moments that are too large, or that the real one lacks, and can choose the wrong order.", "r²SCAN's large moments on Cr or Mn made several metals' volumes over 5% too large in our tests."], "structure": {"cell": {"a": 3.05, "b": 4.277, "c": 8.555}, "sites": [["V", "1a", 0, 0, 0], ["Cr", "1c", 0, 0, 0.5], ["Cr", "2r", 0, 0.5, 0.2522], ["Mn", "1f", 0.5, 0.5, 0], ["Mn", "1h", 0.5, 0.5, 0.5], ["Mn", "2s", 0.5, 0, 0.2469]], "relaxed_in": "r²SCAN", "before_relaxation": {"source": "a calculated one from the Alexandria database", "space_group": "Pmmm", "cell": {"a": 2.828, "b": 4.014, "c": 8.025}, "sites": [["V", "1a", 0, 0, 0], ["Cr", "1c", 0, 0, 0.5], ["Cr", "2r", 0, 0.5, 0.2534], ["Mn", "1f", 0.5, 0.5, 0], ["Mn", "1h", 0.5, 0.5, 0.5], ["Mn", "2s", 0.5, 0, 0.2508]]}}, "values": {"formation_energy_eV_per_atom": -0.063, "energy_above_hull_meV_per_atom": 0, "cohesive_energy_eV_per_atom": 3.57, "band_gap_eV": 0.0, "states_at_fermi_level_per_eV_per_atom": 0.44, "unenhanced_sommerfeld_coefficient_mJ_per_K2_per_mol_of_atoms": 1.03, "density_g_per_cm3": 6.35, "volume_Å3_per_atom": 13.95, "magnetic_order": "ferrimagnetic", "kind_of_order_is_decided_in_this_method": true, "net_moment_μB_per_formula_unit": 2.68, "dimensions_of_bonding": 3, "is_polar": false, "nearest_neighbours_Å": {"V–Mn": 2.6, "Cr–Mn": 2.61}, "neighbours": {"V": "8 Mn (4 at 2.60 and 4 at 2.63 Å), 4 Cr at 3.04 Å and 2 V at 3.05 Å", "Cr1": "8 Mn (4 at 2.63 and 4 at 2.65 Å) and 6 Cr (4 at 3.01 and 2 at 3.05 Å)", "Cr2": "8 Mn (2 at 2.61, 4 at 2.63 and 2 at 2.64 Å), 4 Cr (2 at 3.01 and 2 at 3.05 Å) and 2 V at 3.04 Å", "Mn1": "4 V at 2.63 Å, 4 Cr at 2.64 Å and 6 Mn (4 at 3.01 and 2 at 3.05 Å)", "Mn2": "8 Cr (4 at 2.61 and 4 at 2.63 Å) and 6 Mn (4 at 3.04 and 2 at 3.05 Å)", "Mn3": "2 V at 2.60 Å, 6 Cr (4 at 2.63 and 2 at 2.65 Å) and 6 Mn (2 at 3.01, 2 at 3.04 and 2 at 3.05 Å)"}, "lowest_mixture_of_other_formulas": [{"formula": "VMn2", "space_group": "I4/mmm", "share_of_atoms": 0.375, "formation_energy_eV_per_atom": -0.161, "structure_is_by_analogy": true}, {"formula": "Cr", "share_of_atoms": 0.375}, {"formula": "Mn", "share_of_atoms": 0.25}], "energy_above_that_mixture_meV_per_atom": -3}, "run_times": {"relaxation_and_ground_state": ["The learned potential PET-OMat, first guess at the structure, which DFT may not use (8 atoms): 10 s on 4 vCPUs (AMD EPYC).", "r²SCAN single point, 2 runs (8 atoms, spin-polarised): 54 s (96 k-points) and 2.1 min (512 k-points, light settings) on 4 vCPUs (Intel Xeon).", "r²SCAN relaxation, 5 runs (spin-polarised): from 10 s (8 atoms, 350 k-points, 3 steps) to 54 s (16 atoms, 162 k-points, 8 steps) on 16 vCPUs (AMD EPYC), summing to 2.0 min.", "r²SCAN single point, 48 runs (8 atoms, spin-polarised, light settings): from 18 s to 93 s (both of those: 420 k-points) on 4 vCPUs, summing to 30 min.", "r²SCAN single point, 18 runs (spin-polarised): from 9 s (16 atoms, 224 k-points, light settings) to 30 s (16 atoms, 240 k-points, light settings) on 16 vCPUs (AMD EPYC), summing to 4.5 min.", "r²SCAN single point with band energies, 3 runs (8 atoms, 800 k-points, spin-polarised): from 11 s (bands at 14 k-points) to 16 s (bands at 51 k-points) on 16 vCPUs (AMD EPYC), summing to 43 s.", "Together these used 4.1 vCPU-hours."]}}